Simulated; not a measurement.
{"formula": "Hg3ZnS4", "space_group": "P-43m", "property": "surface energy and band edges", "of": {"face": "(1 1 0)", "terminations": ["HgZnS2, with S at 1.91 Å beneath it as cut", "S, with 2 Hg at 0.13 Å beneath it as cut"]}, "method": {"name": "r²SCAN+rVV10 on a slab, with HSE06 for the band edges that are marked so", "program": "dft", "known_error": "In our tests on ten faces, ionisation energies were on average 0.4 eV off in HSE06 and 0.8 in r²SCAN, and up to 1.1 and 1.7 too low (MgO), and seven faces' affinities 0.3 and 0.4 eV off on average, and up to 0.9 and 1.2; the surface energy is untested."}, "notes": ["The cut breaks 6.4 Hg–S (2.55 Å) and 2.1 Zn–S (2.34 Å) bonds per nm², for the two new faces together.", "The slab's two sides differ, so its energy and stress are their means, and any pair of numbers is in the order of the terminations.", "The slab is bare and stoichiometric. A learned potential (PET-OMat) chose its cut and starting positions, from which r²SCAN+rVV10 relaxed it, with its middle held. A reconstruction may have been missed.", "The values leave out spin–orbit coupling."], "caution": "Some of these results are doubtful; see the notes after them.", "values": {"mean_surface_energy_J_per_m2": 0.43, "ionisation_energy_eV": [5.89, 6.0], "electron_affinity_eV": [5.5, 5.6], "ionisation_energy_hse06_eV": [6.23, 6.35], "electron_affinity_hse06_eV": [5.19, 5.3], "mean_tensile_surface_stress_averaged_over_directions_N_per_m": 0.2, "outer_atoms_move_out_from_slab_middle_A": [{"Zn": -0.57, "S": 0.18, "Hg": -0.4}, {"S": 0.15}]}, "structure": {"cell": {"a": 5.757}, "sites": [["Hg", "3c", 0, 0.5, 0.5], ["Zn", "1a", 0, 0, 0], ["S", "4e", 0.2343, 0.2343, 0.2343]], "relaxed_in": "r²SCAN+rVV10", "starting_structure": "a calculated one from the Alexandria database", "slab": {"atoms": 40, "thickness_A": 20.4, "surface_cell": {"a": 5.76, "b": 8.14, "gamma": 90.0}}}, "ground_state": {"method": "r²SCAN+rVV10", "program": "dft", "energy_above_hull_meV_per_atom": 42, "magnetic_order": "none"}, "notes_on_the_results": {"notes": ["Those differ slightly, which adds to the error of any difference between the runs, and can by itself fail a check.", "Another cut of this face gives 0.54 J/m².", "The remaining notes are on the crystal's structure and ground state.", "In r²SCAN+rVV10, a gap as narrow as this crystal's is often half the real one, or less."]}, "run_times": {"this_property": ["The learned potential PET-OMat, first guess at the structure, which DFT may not use (8 atoms): 7 s on 4 vCPUs (AMD EPYC).", "The learned potential PET-OMat, screening and relaxations of candidate slabs, 3 runs (at most 128 atoms): from 42 s (1 face) to 4.9 min (9 faces) on 16 vCPUs (Intel Xeon), summing to 7.6 min.", "r²SCAN+rVV10 relaxation in a fixed cell, 2 runs (24 atoms, cell with vacuum): 54 s (12 k-points, 4 steps) and 55 s (16 k-points, 5 steps) on 4 vCPUs (Intel Xeon).", "r²SCAN+rVV10 relaxation in a fixed cell, 5 runs (cell with vacuum): from 21 s (32 atoms, 16 k-points, 4 steps) to 64 s (48 atoms, 8 k-points, 4 steps) on 16 vCPUs (AMD EPYC), summing to 3.9 min.", "r²SCAN+rVV10 single point, 6 runs: from 7 s (8 atoms, 150 k-points) to 1.7 min (24 atoms, 20 k-points, cell with vacuum) on 4 vCPUs, summing to 3.1 min.", "r²SCAN+rVV10 single point, 6 runs (cell with vacuum): from 15 s (32 atoms, 25 k-points) to 92 s (72 atoms, 10 k-points) on 16 vCPUs (AMD EPYC), summing to 4.4 min.", "r²SCAN+rVV10 single point with band energies (32 atoms, 25 k-points, bands at 20 k-points, cell with vacuum): 36 s on 16 vCPUs (AMD EPYC).", "r²SCAN+rVV10 single point with band energies (8 atoms, 5×5×5 k-mesh, bands at 1 k-point): 9 s on 4 vCPUs (AMD EPYC).", "HSE06 single point with band energies (8 atoms, 5×5×5 k-mesh, bands at 2 k-points): 26 s on 16 vCPUs (AMD EPYC).", "HSE06 single point (24 atoms, 9 k-points, cell with vacuum): 3.4 min on 16 vCPUs (AMD EPYC).", "r²SCAN+rVV10 single point (40 atoms, 20 k-points, cell with vacuum): 39 s on 16 vCPUs (AMD EPYC).", "r²SCAN+rVV10 single point, 2 runs (24 atoms, 6 k-points, cell with vacuum): 21 to 26 s each on 4 vCPUs (AMD EPYC).", "r²SCAN+rVV10 single point with band energies, 2 runs (40 atoms, 20 k-points, cell with vacuum): 66 s (bands at 22 k-points) and 92 s (bands at 29 k-points) on 16 vCPUs (AMD EPYC).", "HSE06 single point, 2 runs (24 atoms, 6 k-points, cell with vacuum): 53 to 60 s each on 16 vCPUs (AMD EPYC).", "Together these used 7.2 vCPU-hours.", "These runs were for 4 cuts of its faces together."]}}